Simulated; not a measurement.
{"formula": "C6H5N5", "space_group": "Cc", "property": "relaxed structure and formation energy", "method": {"name": "r²SCAN+rVV10", "program": "dft", "known_error": "On molecular and organic crystals with hydrogen in our tests, none with a Hubbard U, it put 14 formation energies 0.1 eV per atom below their measured enthalpies, and made volumes 5% too small, on average. Its competing phases and elements may have used any of our builds. Put on one zero, their energies agreed within 0.13 meV per atom in nine of ten, but about one magnetic run in fifty ended in another state."}, "notes": ["The hull is built from a list of measured and predicted phases of these elements, in the same method. Most of those were relaxed by a learned potential and then loosely by DFT, which in a few left the potential's cell as it was.", "The formation energy leaves out zero-point energy, which matters with so much hydrogen, and in our tests those of compounds rich in N–H bonds lay 0.06 to 0.19 eV per atom below their measured enthalpies.", "The cohesive energy is relative to free atoms, and not to free molecules.", "An organic compound can lie far above the hull and still keep, since its bonds change only over high barriers.", "The groups are judged by their atoms' distances, and leave out bonds to metals.", "A label such as C1 counts that element's sites, in the structure's order.", "The formation energy is relative to graphite, H₂ molecules and N₂ molecules.", "In a crystal of molecules, the gap in r²SCAN+rVV10 was typically 35 to 45% narrower than by G₀W₀ in our tests."], "structure": {"cell": {"a": 6.828, "b": 7.422, "c": 11.841, "beta": 94.32}, "sites": [["C", "4a", 0, 0.0039, 0], ["C", "4a", 0.0497, 0.3672, 0.035], ["C", "4a", 0.106, 0.0633, 0.0988], ["C", "4a", 0.1316, 0.249, 0.1148], ["C", "4a", 0.1852, 0.0692, 0.6796], ["C", "4a", 0.4223, 0.3722, 0.423], ["H", "4a", 0.0627, 0.5122, 0.0447], ["H", "4a", 0.2128, 0.3025, 0.1891], ["H", "4a", 0.3398, 0.4133, 0.3456], ["H", "4a", 0.3897, 0.1068, 0.3776], ["H", "4a", 0.4782, 0.3622, 0.9822], ["N", "4a", 0.1575, 0.2472, 0.6655], ["N", "4a", 0.2553, 0.3232, 0.754], ["N", "4a", 0.297, 0.036, 0.7754], ["N", "4a", 0.3396, 0.1968, 0.8202], ["N", "4a", 0.4478, 0.1953, 0.4417]], "relaxed_in": "r²SCAN+rVV10", "before_relaxation": {"source": "a measured one from the Crystallography Open Database", "space_group": "Cc", "cell": {"a": 7.051, "b": 7.401, "c": 11.926, "beta": 96.56}, "sites": [["C", "4a", 0, 0.005, 0], ["C", "4a", 0.0479, 0.3659, 0.0357], ["C", "4a", 0.1036, 0.0634, 0.0982], ["C", "4a", 0.1257, 0.2487, 0.1143], ["C", "4a", 0.1837, 0.0704, 0.6794], ["C", "4a", 0.424, 0.372, 0.4229], ["H", "4a", 0.0637, 0.4896, 0.0467], ["H", "4a", 0.1946, 0.292, 0.1799], ["H", "4a", 0.3546, 0.4112, 0.3563], ["H", "4a", 0.398, 0.1209, 0.3924], ["H", "4a", 0.482, 0.3821, 0.9865], ["N", "4a", 0.1578, 0.2457, 0.6643], ["N", "4a", 0.2558, 0.3224, 0.754], ["N", "4a", 0.2917, 0.0341, 0.7762], ["N", "4a", 0.3348, 0.1968, 0.8208], ["N", "4a", 0.4481, 0.1965, 0.4419]]}}, "values": {"formation_energy_eV_per_atom": 0.091, "energy_above_hull_meV_per_atom": 271, "cohesive_energy_eV_per_atom": 5.03, "band_gap_eV": 3.39, "gap_is_direct": false, "least_direct_gap_eV": 3.47, "density_g_per_cm3": 1.63, "volume_Å3_per_atom": 9.35, "magnetic_order": "none", "covalent_groups_of_non_metals_per_formula_unit": {"C6H5N5": 1}, "dimensions_of_bonding": 0, "is_polar": true, "nearest_neighbours_Å": {"H–N": 1.06, "C–H": 1.08, "N–N": 1.33, "C–N": 1.34, "C–C": 1.37}, "neighbours": {"C1 and C4": "1 H at 1.08 Å and 2 C at 1.37 to 1.40 Å (C–C–C 120°)", "C2 and C6": "1 H at 1.08 Å, 1 N at 1.34 Å and 1 C at 1.37 to 1.38 Å (N–C–C 120 to 121°)", "C3": "3 C (2 at 1.40 and 1 at 1.45 Å)", "C5": "2 N at 1.34 Å and 1 C at 1.45 Å", "H1, H2, H3 and H5": "1 C at 1.08 Å", "H4": "1 N at 1.06 Å, facing 1 N at 1.70 Å (N–H···N 180°)", "N1 and N3": "1 N at 1.33 Å and 1 C at 1.34 Å (N–N–C 105°)", "N2 and N4": "2 N at 1.33 Å (109 to 110° apart)", "N5": "1 H at 1.06 Å and 2 C at 1.34 Å (C–N–C 122°)"}, "lowest_mixture_of_other_formulas": [{"formula": "C3H6N6", "space_group": "P2_1/c", "share_of_atoms": 0.781, "formation_energy_eV_per_atom": -0.23}, {"formula": "C", "share_of_atoms": 0.219}], "energy_above_that_mixture_meV_per_atom": 271}, "measured": ["Measured at 298 K: a = 7.051 Å, b = 7.401 Å, c = 11.926 Å and β = 96.56° (Xu and Xu, Acta Crystallographica E, 2011; COD 2228908). The relaxed volume is 3.2% smaller. In the measured cell, the relaxed fractional coordinates put every atom but H within 0.04 Å of its measured place, and every H within 0.21 Å. A measured place of H is often rough, above all where it was found with X-rays, which hardly see H and put it too near the atom that it is bonded to.", "Measured: volume 9.66 Å³/atom (298 K, diffraction)."], "notes_on_the_results": {"notes": ["DFT reaches this structure both by itself and after a learned potential has taken the relaxation's first steps. No distortion of lower symmetry was looked for, except any that an order of spins or orbitals brings, so the crystal may be unstable against one.", "The strongest bonds, judged by their lengths, form separate C₆H₅N₅ groups, and the shortest contact between those is H–N at 1.70 Å. Between atoms other than H it is N–N at 2.75 Å.", "Another structure of this formula, a measured one (COD 2233071) in space group P-1, made of separate C₆H₅N₅ molecules whose atoms are bonded differently, lies 10 meV per atom below the crystal. That structure has a formation energy of 0.081 eV per atom and 9.5 Å³ per atom, and is listed with 32 atoms in its primitive cell. On its own mesh of k-points, that structure's gap is 3.9 eV in r²SCAN+rVV10.", "The relaxed crystal is itself among the listed phases, and the Materials Project or the COD lists a sample in its space group.", "No moments survive from a start with parallel spins.", "The band gap is indirect, from a point near k = (0.44, 0, 0.08) to the zone-boundary point k = (0, 1, 0). The least direct gap lies at the zone-boundary point k = (0.5, 0.5, 0). Here k is in the reciprocal axes of the conventional cell."]}, "run_times": {"relaxation_and_ground_state": ["The learned potential PET-MAD, first guess at the structure, which DFT may not use (32 atoms): 30 s on 4 vCPUs (AMD EPYC).", "r²SCAN+rVV10 single point, 2 runs (32 atoms, 30 k-points, spin-polarised): 8 s each on 16 vCPUs (AMD EPYC).", "r²SCAN+rVV10 relaxation, 5 runs (32 atoms): from 7 s (30 k-points, 2 steps) to 19 s (144 k-points, 2 steps) on 16 vCPUs (AMD EPYC), summing to 63 s.", "r²SCAN+rVV10 single point with band energies, 3 runs (32 atoms, 30 k-points): from 6 s (bands at 10 k-points) to 33 s (bands at 78 k-points) on 16 vCPUs, summing to 50 s.", "Together these used 36 vCPU-minutes."]}}